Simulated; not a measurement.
{"formula": "YPtAl6", "space_group": "P4/mmm", "property": "orbital make-up of the electronic states", "method": {"name": "r²SCAN, with Löwdin's projections of the states", "program": "our DFT code", "known_error": "In our tests on 61 crystals, our DFT code and VASP agreed within 0.05 eV on a centre and 1 point on a share nine times in ten, but another choice of orbitals often changes a share by 10 to 60% of itself, and typically moves a centre by 0.1 eV, or by 0.3 for an early metal's d and 0.7 for a metal's p."}, "notes": ["Our DFT code projects the states on free atoms' orbitals, made orthogonal by Löwdin's method, and our own script averages over energy, so counts and shares are approximate.", "A shell's centre is the mean energy of the middle 80% of its filled states, over all its element's atoms, and its marks are the means around their 10% and 90% points. Its count includes its share of the bonds, so a formally empty shell has one too.", "Energies are from the Fermi level, and states are counted down to −12 eV, or −17 for Y 4d and Al 3p. A shell may have gaps between its marks, so its centre is a mean and needn't be a level. Weight in a distant band can pull a mark far out, and the centre too.", "Densities of states are of both spins, and are converged to about 5%, except beside narrow peaks and in dips. Those at the Fermi level are averaged over about 0.1 eV, so beside a steep edge they take in its tail.", "The rest of the states lies in shells that aren't named, such as most elements' outer s, or in no orbital, as between the atoms. Most metals' empty p shells aren't projected on, so their neighbours' counts and shares take in part of that weight.", "The d shell of Y is wide enough to take in part of the neighbours' states, so its weight in the filled states and at the Fermi level can be too high.", "These states are calculated without spin–orbit coupling, which would split Pt 5d."], "values": {"filled_shells": {"Y 4d": {"electrons_per_atom": 2.1, "centre_eV": -2.45, "lower_mark_eV": -6.2, "upper_mark_eV": -0.5}, "Pt 5d": {"electrons_per_atom": 9.0, "centre_eV": -4.84, "lower_mark_eV": -6.3, "upper_mark_eV": -2.9}, "Al 3p": {"electrons_per_atom": 2.2, "centre_eV": -3.68, "lower_mark_eV": -7.8, "upper_mark_eV": -0.9}}, "states_at_the_fermi_level_per_eV_per_atom": 0.2, "mean_states_per_eV_per_atom_in_ranges_from_the_fermi_level": {"−1.5 to 0 eV": 0.31, "−0.3 to 0 eV": 0.23, "0 to 0.3 eV": 0.15, "0 to 1.5 eV": 0.4}, "shares_at_the_fermi_level_percent": {"Al 3p": 61, "Y 4d": 21, "Pt 5d": 3, "the rest": 14}, "states_at_the_fermi_level_per_eV_per_atom_of_its_element": {"Y 4d": 0.34, "Pt 5d": 0.05, "Al 3p": 0.17}}, "structure": {"cell": {"a": 4.184, "c": 8.591}, "sites": [["Y", "1a", 0, 0, 0], ["Pt", "1b", 0, 0, 0.5], ["Al", "2h", 0.5, 0.5, 0.1445], ["Al", "4i", 0, 0.5, 0.3331]], "relaxed_in": "r²SCAN", "starting_structure": "a calculated one from the Alexandria database"}, "ground_state": {"method": "r²SCAN", "program": "our DFT code", "energy_above_hull_meV_per_atom": 58, "magnetic_order": "none"}, "notes_on_the_results": {"notes": ["Within 1.5 eV of the Fermi level the density of states, per eV and atom and averaged over about 0.1 eV, is highest (0.68) at +1.40 eV. Within 1.5 eV of the Fermi level it is lowest (0.14) at +0.25 eV."]}, "run_times": {"this_property": ["Our DFT code, r²SCAN single point with density of states (8 atoms, 324 k-points, 2,048-point k-mesh for the density of states): 8 s on 16 vCPUs (AMD EPYC)."]}}